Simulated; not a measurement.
{"formula": "Ta2AuAl", "space_group": "I4/mmm", "property": "surface energy and work function", "of": {"face": "(1 1 2)", "termination": "Ta2AuAl, with Ta2AuAl at 2.34 Å beneath it as cut"}, "method": {"name": "r²SCAN on a slab", "program": "dft", "known_error": "In our r²SCAN tests, work functions were 0.2 eV too low on average and up to 0.7 (37 faces of 16 crystals), and five elements' mean surface energies within 21% of measurement; compounds' are untested."}, "notes": ["The surface stress is rough: in our test on one face of a metal, it went from 0.8 to 1.9 N/m with the mesh and the thickness.", "The cut breaks 14.0 Ta–Al (2.94 Å), 14.0 Ta–Au (2.94 Å), 7.0 Au–Al (2.77 Å) and 7.0 Ta–Ta (2.77 Å) bonds per nm², for the two new faces together.", "The slab is bare and stoichiometric. A learned potential (PET-OMat) chose its cut and starting positions, from which r²SCAN relaxed it. A reconstruction may have been missed, and no other thickness was tried.", "The values leave out spin–orbit coupling."], "structure": {"cell": {"a": 3.911, "c": 8.764}, "sites": [["Ta", "4d", 0, 0.5, 0.25], ["Au", "2a", 0, 0, 0], ["Al", "2b", 0, 0, 0.5]], "relaxed_in": "r²SCAN", "starting_structure": "a calculated one from the Alexandria database", "slab": {"atoms": 28, "thickness_A": 16.4, "surface_cell": {"a": 5.18, "b": 5.53, "gamma": 90.0}}}, "values": {"surface_energy_J_per_m2": 2.19, "work_function_eV": 4.62, "tensile_surface_stress_averaged_over_directions_N_per_m": 3.5, "outer_atoms_move_out_from_slab_middle_A": {"Ta": -0.06, "Au": -0.02, "Al": 0.11}}, "ground_state": {"method": "r²SCAN", "program": "dft", "energy_above_hull_meV_per_atom": 37, "magnetic_order": "none"}, "notes_on_the_results": {"notes": ["The remaining notes are on the crystal's structure and ground state.", "The crystal's relaxation began in space group Immm with 4 atoms in the primitive cell, and ended within 0.03 Å of the higher symmetry of space group I4/mmm."]}, "run_times": {"this_property": ["The learned potential PET-OMat, first guess at the structure, which DFT may not use (4 atoms): 9 s on 4 vCPUs (AMD EPYC).", "The learned potential PET-OMat, screening and relaxations of candidate slabs, 3 runs (at most 112 atoms): from 21 s (1 face) to 2.2 min (13 faces) on 16 vCPUs (AMD EPYC), summing to 3.1 min.", "r²SCAN relaxation in a fixed cell, 5 runs (cell with vacuum): from 18 s (16 atoms, 100 k-points, 5 steps) to 68 s (32 atoms, 35 k-points, 5 steps) on 16 vCPUs, summing to 3.4 min.", "r²SCAN single point, 5 runs: from 30 s (28 atoms, 110 k-points, cell with vacuum) to 78 s (32 atoms, 88 k-points, cell with vacuum) on 16 vCPUs, summing to 4.3 min.", "r²SCAN single point, 4 runs: from 47 s (4 atoms, 2,940 k-points) to 2.4 min (16 atoms, 196 k-points, cell with vacuum) on 4 vCPUs (Intel Xeon), summing to 5.6 min.", "Together these used 3.3 vCPU-hours.", "These runs were for 5 cuts of its faces together."]}}